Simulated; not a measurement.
{"formula": "V3Ru3Si2", "space_group": "R3m", "property": "Bader charges", "method": {"name": "r²SCAN, with Bader's analysis of the density", "program": "our DFT code", "known_error": "In our tests on over 100 crystals, our DFT code's and VASP's mean charges of an element differed by 0.01 e in the median, and by about 0.3 e at most, in perchlorates, where our DFT code's match a calculation with all the electrons."}, "notes": ["Sites are numbered by element in the order of the structure's list, and are given only where an element's atoms differ by 0.05 e or more.", "A Bader charge is not an oxidation state: in a salt it's usually smaller, and in an alloy it also counts how the atoms share the space.", "Our own script averages the atoms' charges, and gives any maximum of the density on a bond between two like atoms of a non-metal or metalloid to those atoms.", "Electrons between the atoms, as in an electride, count as an atom's unless the density has a maximum there.", "The remaining notes are on the crystal's structure and ground state.", "r²SCAN can give a metal moments that are too large, or that the real one lacks, and can choose the wrong order."], "structure": {"cell": {"a": 4.167, "c": 20.428}, "sites": [["V", "3a", 0, 0, 0], ["V", "3a", 0, 0, 0.1209], ["V", "3a", 0, 0, 0.4968], ["Ru", "3a", 0, 0, 0.3712], ["Ru", "3a", 0, 0, 0.6222], ["Ru", "3a", 0, 0, 0.8718], ["Si", "3a", 0, 0, 0.2464], ["Si", "3a", 0, 0, 0.7472]], "relaxed_in": "r²SCAN", "starting_structure": "a calculated one from the Alexandria database"}, "values": {"mean_charges_e": {"V": 0.92, "Ru": -0.93, "Si": 0.01}, "charges_of_unlike_sites_e": {"V1": 1.1, "V2": 0.69, "V3": 0.96, "Ru1": -1.0, "Ru2": -0.79, "Ru3": -0.99, "Si1": 0.16, "Si2": -0.14}, "mean_basin_volumes_Å3": {"V": 9.6, "Ru": 16.3, "Si": 12.4}}, "ground_state": {"method": "r²SCAN", "program": "our DFT code", "energy_above_hull_meV_per_atom": 14, "magnetic_order": "ferrimagnetic"}, "run_times": {"this_property": ["Our DFT code, r²SCAN single point with Bader charges (8 atoms, 864 k-points, spin-polarised): 2.9 min on 4 vCPUs (AMD EPYC)."]}}